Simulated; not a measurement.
{"formula": "Ba2Zn2SnSi", "space_group": "P-6m2", "property": "Bader charges", "method": {"name": "r²SCAN, with Bader's analysis of the density", "program": "our DFT code", "known_error": "In our tests on over 100 crystals, our DFT code's and VASP's mean charges of an element differed by 0.01 e in the median, and by about 0.3 e at most, in perchlorates, where our DFT code's match a calculation with all the electrons."}, "notes": ["Sites are numbered by element in the order of the structure's list, and are given only where an element's atoms differ by 0.05 e or more.", "A Bader charge is not an oxidation state: in a salt it's usually smaller, and in an alloy it also counts how the atoms share the space.", "Our own script averages the atoms' charges, and gives any maximum of the density on a bond between two like atoms of a non-metal or metalloid to those atoms.", "Electrons between the atoms, as in an electride, count as an atom's unless the density has a maximum there.", "The values leave out spin–orbit coupling."], "values": {"mean_charges_e": {"Ba": 1.27, "Zn": -0.19, "Sn": -0.98, "Si": -1.19}, "charges_of_unlike_sites_e": {"Zn1": -0.13, "Zn2": -0.24}, "mean_basin_volumes_Å3": {"Ba": 29.3, "Zn": 22.9, "Sn": 38.2, "Si": 33.8}}, "structure": {"cell": {"a": 4.527, "c": 9.941}, "sites": [["Ba", "2g", 0, 0, 0.2391], ["Zn", "1c", "1/3", "2/3", 0], ["Zn", "1f", "2/3", "1/3", 0.5], ["Sn", "1d", "1/3", "2/3", 0.5], ["Si", "1e", "2/3", "1/3", 0]], "relaxed_in": "r²SCAN", "starting_structure": "a calculated one from the Open Quantum Materials Database"}, "ground_state": {"method": "r²SCAN", "program": "our DFT code", "energy_above_hull_meV_per_atom": 23, "magnetic_order": "none"}, "run_times": {"this_property": ["Our DFT code, r²SCAN single point with Bader charges (6 atoms, 605 k-points): 12 s on 4 vCPUs (AMD EPYC)."]}}